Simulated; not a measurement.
{"formula": "AcN2", "space_group": "C2/c", "property": "band gap", "method": {"name": "HSE06, without phonons or spin–orbit coupling", "program": "dft", "known_error": "In our tests HSE06 closed several narrow gaps, of up to 0.3 eV, and an optical one of 0.75 eV. A zero can also be false where the real crystal has a lower symmetry."}, "notes": ["The calculation keeps the crystal's symmetry, so it could miss a gap that needs orbitals or charges to order, or atoms to pair."], "values": {"band_gap_eV": 0.0, "band_gap_with_spin_orbit_eV": null}, "structure": {"cell": {"a": 6.956, "b": 4.246, "c": 6.735, "beta": 103.53}, "sites": [["Ac", "4e", 0, 0.2084, 0.25], ["N", "8f", 0.1982, 0.3643, 0.9484]], "relaxed_in": "r²SCAN", "starting_structure": "a calculated one from the Alexandria database"}, "ground_state": {"method": "r²SCAN", "program": "dft", "energy_above_hull_meV_per_atom": 0, "band_gap_eV": 0.0, "band_gap_with_spin_orbit_eV": 0.0, "magnetic_order": "none"}, "notes_on_the_results": {"notes": ["HSE06 with spin–orbit coupling wasn't run, since so plain a metal would have no gap with it either."]}, "run_times": {"this_property": ["HSE06 single point with band energies (6 atoms, 192 k-points, bands at 9 k-points): 25 s on 16 vCPUs (AMD EPYC)."]}}